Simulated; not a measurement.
{"formula": "Rb2CdSnO4", "space_group": "I-4", "property": "effective masses", "method": {"name": "r²SCAN without spin–orbit coupling or phonons, as the bare bands' conductivity masses, averaged over each edge's carriers at 300 K", "program": "The DFT code and BoltzTraP2 26.3.1", "known_error": "We have no test on bands as narrow as its holes', whose masses depend strongly on the functional, and whose real carriers often hop as small polarons, while in our tests the electrons' masses of 12 semiconductors were 8% off HSE06's."}, "notes": ["A carrier's mass is the harmonic mean over directions.", "The distance to the next band is the least at one k-point, among the states within 0.1 eV of the edge.", "The remaining notes are on the crystal's structure and ground state.", "The gap of an oxide of Zn, Cd, In or tetravalent Sn in r²SCAN is often half the real one."], "values": {"electron_mass_mₑ": 0.38, "electron_masses_by_direction_mₑ": {"in the ab plane": 0.39, "along c": 0.37}, "electron_density_of_states_mass_mₑ": 0.37, "effective_density_of_conduction_states_at_300_K_per_cm3": 5.8e+18, "conduction_bottom_at": "Γ", "distance_to_the_next_conduction_band_eV": 3.98, "hole_mass_mₑ": 3.0, "hole_masses_by_direction_mₑ": {"in the ab plane": 4.2, "along c": 1.9}, "hole_density_of_states_mass_mₑ": 2.9, "effective_density_of_valence_states_at_300_K_per_cm3": 1.3e+20, "valence_top_at": "Γ", "distance_to_the_next_valence_band_eV": 0.27}, "structure": {"cell": {"a": 6.238, "c": 7.967}, "sites": [["Rb", "2a", 0, 0, 0], ["Rb", "2c", 0, 0.5, 0.25], ["Cd", "2b", 0, 0, 0.5], ["Sn", "2d", 0, 0.5, 0.75], ["O", "8g", 0.1486, 0.2749, 0.6227]], "relaxed_in": "r²SCAN", "starting_structure": "a calculated one, made by putting other elements into a structure from the Materials Project or the Crystallography Open Database and relaxing it with the learned potential PET-OMat"}, "ground_state": {"method": "r²SCAN", "program": "dft", "energy_above_hull_meV_per_atom": 47, "magnetic_order": "none"}, "notes_on_the_results": {"notes": ["The remaining notes are on the crystal's structure and ground state.", "The crystal's relaxation began in space group C2 with 8 atoms in the primitive cell, and ended within 0.03 Å of the higher symmetry of space group I-4."]}, "run_times": {"this_property": ["r²SCAN single point with band energies, 6 runs (8 atoms, 4×4×4 k-mesh): from 9 s (bands at 5 k-points) to 33 s (bands at 320 k-points) on 4 vCPUs (Intel Xeon), summing to 1.8 min.", "BoltzTraP2, band interpolation and Boltzmann transport (8 atoms, 4 bands, 439 irreducible k-points): 25 s on 4 vCPUs (AMD EPYC).", "Together these used 8.9 vCPU-minutes."]}}